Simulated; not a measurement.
{"formula": "Ba3Pd9SbP2", "space_group": "P-3m1", "property": "electric field gradients and quadrupole couplings", "method": {"name": "r²SCAN", "program": "dft", "known_error": "In our tests on 74 crystals, 83 quadrupole couplings of various elements lay typically 10% from the measured ones, and within 25% four times in five, though small ones can be far off."}, "notes": ["The gradients are for atoms at rest. Vzz is the tensor's principal value of largest size. A coupling is the size of eQVzz/h, for the isotope's tabulated quadrupole moment Q (Stone, IAEA, INDC(NDS)-0833, 2021). A site's number counts its element's sites in the structure's order.", "Spin–orbit coupling is left out, which can move the gradients at and beside Sb. In our tests it moved some heavy elements' by next to nothing, and Bi's in Bi₂Se₃ by over half."], "caution": "Some of these results are doubtful; see the notes after them.", "values": {"sites": {"Ba1": {"Vzz_1e21_V_per_m2": 5.51, "asymmetry": 0.0, "isotope": "137Ba", "quadrupole_coupling_size_MHz": 31.5, "highest_NQR_line_MHz": 15.7}, "Ba2": {"Vzz_1e21_V_per_m2": 2.85, "asymmetry": 0.0, "isotope": "137Ba", "quadrupole_coupling_size_MHz": 16.3, "highest_NQR_line_MHz": 8.13}, "Pd1": {"Vzz_1e21_V_per_m2": null}, "Pd2": {"Vzz_1e21_V_per_m2": null}, "Sb": {"Vzz_1e21_V_per_m2": -10.4, "asymmetry": 0.0, "Vzz_axis": "along c", "isotope": "121Sb", "quadrupole_coupling_size_MHz": 137, "highest_NQR_line_MHz": 41.0}, "P": {"Vzz_1e21_V_per_m2": 2.58, "asymmetry": 0.0}}}, "structure": {"cell": {"a": 6.526, "c": 8.964}, "sites": [["Ba", "1a", 0, 0, 0], ["Ba", "2d", "1/3", "2/3", 0.3628], ["Pd", "3e", 0.5, 0, 0], ["Pd", "6i", 0.1526, 0.8474, 0.7226], ["Sb", "1b", 0, 0, 0.5], ["P", "2d", "1/3", "2/3", 0.8376]], "relaxed_in": "r²SCAN", "starting_structure": "a calculated one from the Alexandria database"}, "ground_state": {"method": "r²SCAN", "program": "dft", "energy_above_hull_meV_per_atom": 110, "magnetic_order": "none"}, "notes_on_the_results": {"notes": ["In 10²¹ V/m², Vzz comes out as −6.98 (asymmetry 0.30) at Pd1 and −9.05 (asymmetry 0.41) at Pd2. That isn't given as a value, since it's what is left of large parts that cancel, on which our codes have disagreed.", "By Löwdin's projections, Sb's p orbital along the axis of Vzz holds 1.25 electrons, and the two across it 1.19 each on average. These counts move charge from anions to cations, so they compare only between sites with like neighbours, and to about 0.03 electron. In our tests an imbalance of under 0.2 electron followed the gradient poorly.", "At Ba1, Ba2 and P, a coarser mesh of k-points may change the gradient by up to a quarter, or by 0.04 × 10²¹ V/m² where it is small."]}, "run_times": {"this_property": ["r²SCAN single point with electric field gradients, 2 runs (15 atoms): 20 s (288 k-points) and 26 s (700 k-points) on 16 vCPUs (Intel Xeon).", "r²SCAN single point (15 atoms, 288 k-points): 21 s on 16 vCPUs (Intel Xeon).", "Together these used 18 vCPU-minutes."]}}